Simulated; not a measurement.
{"formula": "Ba3Pu4O12", "space_group": "Im-3", "property": "effective masses", "method": {"name": "r²SCAN without spin–orbit coupling or phonons, as the bare bands' conductivity masses, averaged over each edge's carriers at 300 K", "program": "The DFT code and BoltzTraP2 26.3.1"}, "notes": ["The distance to the next band is the least at one k-point, among the states within 0.1 eV of the edge.", "The masses are averaged over magnetic domains.", "The moments are held in their order, which a real crystal may have lost at 300 K. Another order, even of nearly the same energy, can halve or double a heavy mass.", "Values are capped at 50 mₑ. A heavier mass is only rough, and the interpolation's noise can make it far too light.", "In reality an actinide's 5f bands are much changed by spin–orbit coupling and by correlation, which are left out, so the figures for any edge that is made of them are only a rough guide.", "The remaining notes are on the crystal's structure and ground state.", "A partly filled 5f shell has several states in r²SCAN, and a calculation can end in one that is up to 0.1 eV per atom above the lowest, with another gap and another ranking of the magnetic orders.", "r²SCAN puts the filled 5f levels of plutonium too high and the empty ones too low, so the real gap may be much wider than r²SCAN's, as it was by 1.5 to 2 eV in our tests of three dioxides.", "With spin–orbit coupling a gap in r²SCAN is usually too narrow, so it needn't be nearer the real one than the gap without.", "r²SCAN can choose the wrong magnetic order, or give one to a crystal that really has none."], "caution": "Some of these results are doubtful; see the notes after them.", "values": {"electron_mass_mₑ": "over 50", "electron_density_of_states_mass_mₑ": 25, "effective_density_of_conduction_states_at_300_K_per_cm3": 3.1e+21, "conduction_bottom_at": "N", "distance_to_the_next_conduction_band_of_its_spin_eV": 0.3, "hole_mass_mₑ": 27, "hole_density_of_states_mass_mₑ": 16, "effective_density_of_valence_states_at_300_K_per_cm3": 1.6e+21, "valence_top_at": "N", "distance_to_the_next_valence_band_of_its_spin_eV": 0.02}, "structure": {"cell": {"a": 8.664}, "sites": [["Ba", "6b", 0, 0.5, 0.5], ["Pu", "8c", 0.25, 0.25, 0.25], ["O", "24g", 0, 0.2427, 0.2788]], "relaxed_in": "r²SCAN", "starting_structure": "a calculated one from the Alexandria database"}, "ground_state": {"method": "r²SCAN", "program": "dft", "energy_above_hull_meV_per_atom": 56, "magnetic_order": "antiferromagnetic"}, "notes_on_the_results": {"notes": ["Electrons, whose edge lies at N: 85 mₑ in all directions. Their density-of-states mass, with all bands and valleys, is 24.8 mₑ. At the edge's own wavevector, the next band of its spin lies 0.38 eV higher. Among the states within 0.1 eV of the edge, that vertical distance falls to about 0.30 eV.", "The gap of these bands, 0.75 eV, is well under HSE06's, 2.42, so their edges may be other states than the real ones, or have other shapes.", "The remaining notes are on the crystal's structure and ground state.", "The ground state's moments on plutonium are the spins alone, without the orbital moments that spin–orbit coupling brings. The real moments on plutonium, and their order, may be quite different, or they may vanish.", "A distortion to a lower symmetry strains the crystal by up to 0.6% and shifts atoms by up to 0.06 Å, which is averaged out in the structure that is given."], "on_the_method": {"known_error": "We have no test on magnets or on bands as narrow as its electrons' and holes', whose masses depend strongly on the functional, and whose real carriers often hop as small polarons."}}, "run_times": {"this_property": ["r²SCAN single point with band energies, 5 runs (19 atoms, 108 k-points, spin-polarised): from 2.4 min (bands at 181 k-points) to 6.4 min (bands at 320 k-points) on 16 vCPUs, summing to 21 min.", "BoltzTraP2, band interpolation and Boltzmann transport (19 atoms, 12 bands, 233 irreducible k-points): 5 s on 4 vCPUs (AMD EPYC).", "Together these used 5.5 vCPU-hours."]}}